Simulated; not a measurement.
{"series": "Knocking H, kicked with any ligands of its own, off Si₀.₅Ge₀.₅(100)-(2×1), with one H on each dimer atom, along the normal, after a modification (2 in the cell, or 1.6 per nm²)", "what_changes": "the modifier, and with it the site", "about": "These values are gathered from the members' own records, and the series may have further members that aren't given here. A pair of members is compared in the methods that have both. The methods disagree on it if two put it in opposite orders, each by more than any stated margin, and it's otherwise too close to tell if one is within that margin. Signs are counted likewise. A percentage is null where the mean size is within the margin. Agreement between methods doesn't show that they're right.", "quantities": [{"quantity": "the least kick that takes it off, in eV", "methods_and_checks": ["Molecular dynamics in r²SCAN in VASP, on few k-points, with each threshold found to within 3%. Where surfaces are compared, each has one site, chosen for its few bonds to the host, and beside a foreign atom if any is. It needn't be the easiest site. A group's atoms all get the same velocity, and the threshold for a recoil of just one of them could be quite different. A sample was searched again in other functionals. Three thresholds in r²SCAN were checked against electron-beam damage. A threshold's largest part is the energy to free an atom, which was checked by 24 elements' cohesive energies, without zero-point or spin–orbit terms. In r²SCAN those are a mean of 0.36 eV (6%) off, and the differences between elements 0.51 eV (25%), of which 94% have the right sign. The three thresholds meet the marks that were set beforehand, and those differences miss theirs, of 20%. Neither check has a surface of this sort, so it's unchecked."], "members": [{"member": "added HCl: H from atom 72, with 1 bond to Ge", "r²SCAN": 3.23}, {"member": "added HF: H from atom 70, with 1 bond to Ge", "r²SCAN": 3.24}]}, {"quantity": "the frozen removal energy, in eV", "methods_and_checks": ["In VASP, on few k-points. The energy to take the kicked atoms far away with every atom frozen, theirs and the slab's, as single points on the r²SCAN structure. The slab and the free atoms are each neutral, and each the lowest that a few starting spins led to. The other methods start from r²SCAN's electronic states, and only rVV10 has long-range dispersion. Nothing relaxes, so it's more than a desorption energy. It can't be measured."], "members": [{"member": "added HCl: H from atom 72, with 1 bond to Ge", "r²SCAN": 3.17, "r²SCAN+rVV10": 3.19, "PBEsol": 3.16, "RPBE": 2.95, "HSE06": 3.15}, {"member": "added HF: H from atom 70, with 1 bond to Ge", "r²SCAN": 3.17, "r²SCAN+rVV10": 3.19, "PBEsol": 3.16, "RPBE": 2.96, "HSE06": 3.15}], "agreement": {"margin": 0.1, "all methods": {"on_each_member's_sign": {"agree": 2, "disagree": 0}, "on_each_pair's_order": {"agree": 0, "disagree": 0, "too_close_to_tell": 1}}, "r²SCAN+rVV10 against r²SCAN": {"on_each_member's_sign": {"agree": 2, "disagree": 0}, "on_each_pair's_order": {"agree": 0, "disagree": 0, "too_close_to_tell": 1}, "mean_difference": 0.02, "mean_absolute_difference_as_percent_of_the_mean_size": 0.6, "mean_absolute_difference_in_changes_between_members_as_percent_of_their_mean_size": null}, "PBEsol against r²SCAN": {"on_each_member's_sign": {"agree": 2, "disagree": 0}, "on_each_pair's_order": {"agree": 0, "disagree": 0, "too_close_to_tell": 1}, "mean_difference": -0.01, "mean_absolute_difference_as_percent_of_the_mean_size": 0.3, "mean_absolute_difference_in_changes_between_members_as_percent_of_their_mean_size": null}, "RPBE against r²SCAN": {"on_each_member's_sign": {"agree": 2, "disagree": 0}, "on_each_pair's_order": {"agree": 0, "disagree": 0, "too_close_to_tell": 1}, "mean_difference": -0.215, "mean_absolute_difference_as_percent_of_the_mean_size": 6.8, "mean_absolute_difference_in_changes_between_members_as_percent_of_their_mean_size": null}, "HSE06 against r²SCAN": {"on_each_member's_sign": {"agree": 2, "disagree": 0}, "on_each_pair's_order": {"agree": 0, "disagree": 0, "too_close_to_tell": 1}, "mean_difference": -0.02, "mean_absolute_difference_as_percent_of_the_mean_size": 0.6, "mean_absolute_difference_in_changes_between_members_as_percent_of_their_mean_size": null}}}]}